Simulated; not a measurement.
{"formula": "Y3GaOS", "space_group": "P2_1/m", "property": "band gap", "method": {"name": "HSE06, without phonons or spin–orbit coupling", "program": "dft", "known_error": "In our tests HSE06 closed several narrow gaps, of up to 0.3 eV, and an optical one of 0.75 eV. A zero can also be false where the real crystal has a lower symmetry."}, "notes": ["The calculation keeps the crystal's symmetry, so it could miss a gap that needs orbitals or charges to order, or atoms to pair."], "values": {"band_gap_eV": 0.0}, "structure": {"cell": {"a": 8.464, "b": 3.845, "c": 8.648, "beta": 102.25}, "sites": [["Y", "2e", 0.084, 0.25, 0.327], ["Y", "2e", 0.3295, 0.25, 0.9903], ["Y", "2e", 0.6074, 0.25, 0.3575], ["Ga", "2e", 0.6727, 0.25, 0.7144], ["O", "2e", 0.5948, 0.25, 0.097], ["S", "2e", 0.1501, 0.25, 0.6589]], "relaxed_in": "r²SCAN", "starting_structure": "a calculated one from the Alexandria database"}, "ground_state": {"method": "r²SCAN", "program": "dft", "energy_above_hull_meV_per_atom": 88, "band_gap_eV": 0.0, "magnetic_order": "none"}, "run_times": {"this_property": ["HSE06 single point with band energies (12 atoms, 70 k-points, bands at 11 k-points): 37 s on 16 vCPUs (AMD EPYC)."]}}